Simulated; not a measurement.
{"formula": "BaSrInNbO6", "space_group": "F-43m", "property": "relaxed structure and formation energy", "method": {"name": "r²SCAN", "program": "dft", "known_error": "On oxides and halides in our tests, it missed measured formation enthalpies by 0.07 eV per atom and volumes by 1% on average. Its competing phases and elements may have used one too. Put on one zero, their energies agreed within 0.13 meV per atom in nine of ten, but about one magnetic run in fifty ended in another state."}, "notes": ["A learned potential took the relaxation's first steps, and DFT finished it. No distortion of lower symmetry was looked for, except any that an order of spins or orbitals brings, so the crystal may be unstable against one.", "The hull is built from a list of measured and predicted phases of these elements, in the same method. Most of those were relaxed by a learned potential and then loosely by DFT, which in a few left the potential's cell as it was.", "In our tests the cohesive energies of 22 transition metals missed by 0.4 eV per atom on average, and a compound carries its elements' errors in proportion.", "Our list of phases has no other structure of this formula, so none was compared.", "The relaxed crystal is itself among the listed phases, one from the Materials Project.", "In a wide-gap oxide of Ti, V, Nb, Ta, Mo or W, the gap in r²SCAN is typically 0 to 15% below the measured edge of absorption, by our tests."], "structure": {"cell": {"a": 8.243}, "sites": [["Ba", "4a", 0, 0, 0], ["Sr", "4b", 0.5, 0.5, 0.5], ["In", "4c", 0.25, 0.25, 0.25], ["Nb", "4d", 0.75, 0.75, 0.75], ["O", "24g", 0.5096, 0.25, 0.25]], "relaxed_in": "r²SCAN", "before_relaxation": {"source": "a calculated one from the Materials Project", "space_group": "F-43m", "cell": {"a": 8.354}, "sites": [["Ba", "4a", 0, 0, 0], ["Sr", "4b", 0.5, 0.5, 0.5], ["In", "4c", 0.25, 0.25, 0.25], ["Nb", "4d", 0.75, 0.75, 0.75], ["O", "24g", 0.5092, 0.25, 0.25]]}}, "values": {"formation_energy_eV_per_atom": -2.879, "energy_above_hull_meV_per_atom": 23, "cohesive_energy_eV_per_atom": 5.85, "band_gap_eV": 4.1, "gap_is_direct": false, "least_direct_gap_eV": 4.16, "density_g_per_cm3": 6.27, "volume_Å3_per_atom": 14.0, "magnetic_order": "none", "dimensions_of_bonding": 3, "is_polar": false, "nearest_neighbours_Å": {"Nb–O": 1.98, "In–O": 2.14, "Ba–O": 2.92, "Sr–O": 2.92}, "neighbours": {"Ba": "12 O at 2.92 Å [BaO₁₂ cuboctahedron]", "Sr": "12 O at 2.92 Å [SrO₁₂ cuboctahedron]", "In": "6 O at 2.14 Å [InO₆ octahedron]", "Nb": "6 O at 1.98 Å [NbO₆ octahedron]", "O": "1 Nb at 1.98 Å, 1 In at 2.14 Å (Nb–O–In 180°), 2 Sr at 2.92 Å and 2 Ba at 2.92 Å"}, "shortest_distances_of_other_pairs_Å": {"Ba–In": 3.57, "Ba–Nb": 3.57, "Sr–In": 3.57, "Sr–Nb": 3.57}, "lowest_mixture_of_other_formulas": [{"formula": "Ba2InNbO6", "space_group": "Fm-3m", "share_of_atoms": 0.5, "formation_energy_eV_per_atom": -2.905, "structure_is_from": "the Materials Project"}, {"formula": "Sr2InNbO6", "space_group": "P2_1/c", "share_of_atoms": 0.5, "formation_energy_eV_per_atom": -2.899, "structure_is_from": "the Materials Project"}], "energy_above_that_mixture_meV_per_atom": 23}, "notes_on_the_results": {"notes": ["Through its 12 O, Ba shares faces with 6 Sr, 4 In and 4 Nb, and corners with 12 Ba. Through its 12 O, Sr shares faces with 6 Ba, 4 In and 4 Nb, and corners with 12 Sr. Through its 6 O, In shares faces with 4 Ba and 4 Sr, and corners with 6 Nb. Through its 6 O, Nb shares faces with 4 Ba and 4 Sr, and corners with 6 In.", "The formation energy is relative to bcc Ba, fcc Sr (ferromagnetic in r²SCAN, unlike the real metal; the moments lower that metal by about 8 meV per Sr atom), tetragonal In, bcc Nb and O₂ molecules.", "No moments survive from a start with parallel spins.", "The band gap is indirect, from Γ to X. The least direct gap lies at X."]}, "run_times": {"relaxation_and_ground_state": ["The learned potential PET-MAD, first guess at the structure, which DFT may not use (10 atoms): 14 s on 4 vCPUs (AMD EPYC).", "r²SCAN single point, 2 runs (10 atoms): 5 s (4×4×4 k-mesh, spin-polarised) and 6 s (7×7×7 k-mesh) on 4 vCPUs.", "r²SCAN relaxation (10 atoms, 4×4×4 k-mesh, 5 steps): 9 s on 4 vCPUs (Intel Xeon 6975P-C).", "r²SCAN single point with band energies, 2 runs (10 atoms, 4×4×4 k-mesh): 7 s (bands at 13 k-points) and 8 s (bands at 33 k-points) on 4 vCPUs.", "Together these used 3.3 vCPU-minutes."]}}